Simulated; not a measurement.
{"material": "AlN with Mg on 16.7% of the cation sites and Si on 16.7% of the cation sites, as a (0001) film at -3% biaxial strain", "wanted": "its permittivity, stiffness and piezoelectric constants", "series": ["AlN with 8 Mg on cation sites and 8 X on cation sites, in a cell of 48 formula units, as a film at -3% strain: the element X changes", "AlN with n Mg on cation sites and n Si on cation sites, in a cell of 48 formula units, as a film at -3% strain: the number n changes", "AlN with 8 Mg on cation sites and 8 Si on cation sites, in a cell of 48 formula units, as a film: the strain changes", "AlN with 8 X on cation sites and 8 Si on cation sites, in a cell of 48 formula units, as a film at -3% strain: the element X changes"], "method": "Plane-wave PAW DFT in our DFT code, at 0 K, in a neutral periodic cell of 48 formula units, Al32Mg8Si8N48, with a smooth cutoff centred at 570 eV (510 in HSE06). Structures were searched with the learned potential PET-MAD, and relaxed on the forces of r²SCAN+rVV10. The cations are in one fixed quasi-random arrangement. The film is a bulk cell with no surfaces, whose plane is held at this strain from the same composition's stress-free wurtzite phase (positive is tensile). Its height is free. Values in r²SCAN, PBEsol and LDA are each relaxed again in that functional, on its own lattice. Gaps are between the last filled and the first empty level on four k-points that include Γ, after a search for lower electronic states, and HSE06's are on the r²SCAN+rVV10 structures. Optical permittivities and Born charges are by perturbation theory, on k-points that our DFT code refines. The ions' harmonic response, the stiffness and the Berry phases are by finite differences on the k-point (¼, ¼, ¼).", "definitions": "Permittivities are relative and at fixed strain, stiffnesses are at fixed field, and piezoelectric constants are the proper ones. All are those of one domain, with no part from moving walls, hopping defects or a change of phase. Axis 3 is c, from a cation to the anion that it bonds along c, and the tensors are averaged about it. d33f = e33/C33 and e31f = e31 − e33·C13/C33 are a clamped film's, kt² = e33²/(e33² + ε₀·ε33·C33), and the sound speed is the longitudinal one at open circuit. Stiffnesses are the slopes of the stress in the strained state, and C13 is that of σ3. The effective polar frequency is that at which one vibration with all the Born charges' strength would give the ions' part of the permittivity. The shifts are means along axis 3, for a field or a strain along it, and linearity is tested only there. Coordinations are Hoppe's effective ones.", "known_errors": ["Mean errors of r²SCAN+rVV10 against measurements at room temperature, with marks that were set beforehand: undoped wurtzites' stiffness, 5% on 15 values (mark 10%); undoped wurtzites' piezoelectric constants, 17% on 6 values (mark 20%); undoped wurtzites' static permittivity, 8% on 5 values (mark 15%); AlScN's stiffness, 5% on 14 values (mark 10%) and 8% on 6 changes with doping (mark 50%); AlScN's piezoelectric constants e, 10% on 11 values (mark 20%) and 22% on 2 changes with doping (mark 50%); AlScN's piezoelectric constants d, 13% on 7 values (mark 30%); d33 in wurtzite alloys other than AlScN, 57% on 4 values (mark 30%), which misses; their gain in d33, 37% on 6 changes with doping (mark 50%); AlN alloys' coupling, 36% on 7 values (mark 30%) and 65% on 2 changes with doping (mark 50%), which misses; AlN alloys' sound speed, 6% on 5 values (mark 7%) and 20% on 3 changes with doping (mark 50%); AlN alloys' static permittivity, 19% on 8 values (mark 20%); wurtzites' optical permittivity, 12% on 11 values (mark 10%) and 37% on 5 changes with doping (mark 50%), which misses.", "For AlN and its alloys alone, the sizes were off by these amounts: static permittivity −35 to +15% (9 values); constants e −13 to +24% (14 values); constants d −22 to +28% (9 values); coupling −4 to +94% (7 values); stiffness −16 to +14% (19 values); optical permittivity −6 to −3% (3 values).", "Most alloys' measured values are films' or resonators', and laboratories differ by up to about half, so that error may not all be the method's. Strained films, GaN's piezoelectric constants and hosts other than AlN, GaN and ZnO weren't checked against measurements.", "Against denser k-meshes, in three alloys, the semilocal permittivities, stiffnesses and e33 moved by 0.2% at most, and the shears' e by under 2%.", "In 8 polar cells VASP, along our DFT code's patterns of shifts, differed on average by 12.6% in the ions' part of ε33, 1.2% in e33 and 0.3% in C33.", "In 12 nitride alloys, the standard deviation between two or three quasi-random arrangements was 0 to 8% in e33, 1 to 12% in d33f and 0 to 5% in ε33."], "phases": {"wurtzite": {"static_permittivity_33": {"r²SCAN+rVV10": 8.94, "r²SCAN": 8.98, "PBEsol": 9.57, "LDA": 9.31}, "static_permittivity_11": {"r²SCAN+rVV10": 7.63, "r²SCAN": 7.64, "PBEsol": 8.18, "LDA": 7.99}, "optical_permittivity_33": {"r²SCAN+rVV10": 4.44, "r²SCAN": 4.42, "PBEsol": 4.85, "LDA": 4.75}, "optical_permittivity_11": {"r²SCAN+rVV10": 4.17, "r²SCAN": 4.16, "PBEsol": 4.54, "LDA": 4.45}, "e33_C_per_m2": {"r²SCAN+rVV10": 0.93, "r²SCAN": 0.88, "PBEsol": 0.98, "LDA": 1.05}, "e31_C_per_m2": {"r²SCAN+rVV10": -0.76, "r²SCAN": -0.74, "PBEsol": -0.79, "LDA": -0.82}, "e15_C_per_m2": {"r²SCAN+rVV10": -0.54, "r²SCAN": -0.52, "PBEsol": -0.57, "LDA": -0.59}, "d33f_pm_per_V": {"r²SCAN+rVV10": 2.17, "r²SCAN": 2.07, "PBEsol": 2.46, "LDA": 2.5}, "e31f_C_per_m2": {"r²SCAN+rVV10": -1.0, "r²SCAN": -0.97, "PBEsol": -1.06, "LDA": -1.1}, "thickness_coupling_kt2_percent": {"r²SCAN+rVV10": 2.5, "r²SCAN": 2.2, "PBEsol": 2.8, "LDA": 3.1}, "C33_GPa": {"r²SCAN+rVV10": 429, "r²SCAN": 426, "PBEsol": 399, "LDA": 420}, "C11_GPa": {"r²SCAN+rVV10": 432, "r²SCAN": 431, "PBEsol": 399, "LDA": 418}, "C12_GPa": {"r²SCAN+rVV10": 178, "r²SCAN": 175, "PBEsol": 170, "LDA": 180}, "C13_GPa": {"r²SCAN+rVV10": 110, "r²SCAN": 108, "PBEsol": 109, "LDA": 116}, "C44_GPa": {"r²SCAN+rVV10": 100, "r²SCAN": 101, "PBEsol": 89, "LDA": 93}, "sound_speed_along_c_km_per_s": {"r²SCAN+rVV10": 11.42, "r²SCAN": 11.39, "PBEsol": 11.09, "LDA": 11.26}, "gap_eV": {"r²SCAN+rVV10": 3.64, "r²SCAN": 3.65, "PBEsol": 2.95, "LDA": 3.17, "HSE06": 4.46}, "lattice_constants_A": {"r²SCAN+rVV10": [3.023, 5.068], "r²SCAN": [3.027, 5.074], "PBEsol": [3.032, 5.084], "LDA": [3.007, 5.044]}, "what_explains_them_in_r²SCAN+rVV10": {"c_over_a": 1.677, "mean_u": 0.3735, "least_and_most_buckling_of_a_column_A": [0.51, 0.75], "volume_per_cation_site_A3": 20.05, "density_g_per_cm3": 3.372, "by_element": {"Al": {"coordination": 3.9, "bond_A": 1.857, "bader_charge_e": 2.5, "born_charge_11_33_e": [2.54, 2.68], "shift_against_N_pm_per_MV_per_cm": 0.19, "shift_against_N_pm_per_percent_of_strain": 0.67}, "Mg": {"coordination": 3.9, "bond_A": 1.993, "bader_charge_e": 1.69, "born_charge_11_33_e": [1.82, 1.93], "shift_against_N_pm_per_MV_per_cm": 0.2, "shift_against_N_pm_per_percent_of_strain": 1.16}, "Si": {"coordination": 3.9, "bond_A": 1.749, "bader_charge_e": 3.16, "born_charge_11_33_e": [3.08, 3.19], "shift_against_N_pm_per_MV_per_cm": 0.16, "shift_against_N_pm_per_percent_of_strain": 0.46}, "N": {"coordination": 3.7, "bond_A": 1.845, "bader_charge_e": -2.48, "born_charge_11_33_e": [-2.51, -2.64]}}, "mean_stress_in_the_plane_GPa": -15.1, "effective_polar_frequency_11_33_per_cm": [702, 647], "ions'_part_of_the_permittivity_33": {"linear": 4.5, "between fields of ±1 MV/cm": 4.49}, "with_the_ions_clamped": {"e33_C_per_m2": -0.55, "C33_GPa": 531}, "ions'_part_of_e33_C_per_m2": {"linear": 1.48, "between strains of ±0.5%": 1.48}}}}, "changes": {"from": "AlN with Mg on 16.7% of the cation sites and Si on 16.7% of the cation sites, as a (0001) film at 0% biaxial strain", "the wurtzite phase's static permittivity along c": {"r²SCAN+rVV10": -0.43, "r²SCAN": -0.43, "PBEsol": -0.49, "LDA": -0.47, "methods_agree_on_the_sign": "yes"}, "the wurtzite phase's e33, in C/m²": {"r²SCAN+rVV10": -0.52, "r²SCAN": -0.51, "PBEsol": -0.53, "LDA": -0.54, "methods_agree_on_the_sign": "yes"}, "the wurtzite phase's d33 with its plane clamped, in pm/V": {"r²SCAN+rVV10": -1.99, "r²SCAN": -1.94, "PBEsol": -2.26, "LDA": -2.21, "methods_agree_on_the_sign": "yes"}, "the wurtzite phase's thickness coupling kt², in %": {"r²SCAN+rVV10": -4.3, "r²SCAN": -4.1, "PBEsol": -4.6, "LDA": -4.8, "methods_agree_on_the_sign": "yes"}, "the wurtzite phase's C33, in GPa": {"r²SCAN+rVV10": 81, "r²SCAN": 79, "PBEsol": 78, "LDA": 84, "methods_agree_on_the_sign": "yes"}}, "r²SCAN+rVV10_structure_of_the_wurtzite_phase": {"cell_A": [[9.068, 0.0, 0.0], [0.0, 10.471, 0.0], [0.0, 0.0, 10.136]], "fractional_positions": {"Al": "0.9977 0.9958 0.9979; 0.1691 0.2481 0.0020; 0.0023 0.1638 0.2494; 0.0012 0.9988 0.5012; 0.1696 0.2503 0.5028; 0.0019 0.1658 0.7486; 0.1671 0.4165 0.7441; 0.9953 0.6665 0.2505; 0.1673 0.9172 0.2494; 0.0017 0.5002 0.5058; 0.9996 0.6675 0.7477; 0.1648 0.9137 0.7476; 0.3314 0.1634 0.2469; 0.4972 0.4173 0.2514; 0.4972 0.2504 0.5010; 0.3315 0.5004 0.0060; 0.5012 0.7474 0.9950; 0.5032 0.9201 0.2537; 0.5030 0.7531 0.5001; 0.5026 0.9136 0.7497; 0.8369 0.2503 0.9973; 0.6656 0.1674 0.2505; 0.6648 0.0027 0.5008; 0.8350 0.2474 0.5007; 0.6636 0.1697 0.7467; 0.8348 0.4164 0.7475; 0.6681 0.4988 0.0006; 0.8291 0.9190 0.2556; 0.6662 0.4992 0.5014; 0.8321 0.7534 0.5033; 0.6685 0.6664 0.7486; 0.8335 0.9204 0.7497", "Mg": "0.1649 0.4129 0.2524; 0.3355 0.9974 0.9939; 0.3343 0.0006 0.5027; 0.3372 0.1655 0.7505; 0.5018 0.4179 0.7502; 0.3355 0.6729 0.7485; 0.6649 0.0035 0.9964; 0.8278 0.7537 0.9973", "Si": "0.0015 0.4992 0.9985; 0.1691 0.7451 0.9986; 0.1593 0.7504 0.4987; 0.4995 0.2546 0.0018; 0.3344 0.6644 0.2488; 0.3282 0.4974 0.5038; 0.8348 0.4172 0.2485; 0.6684 0.6660 0.2561", "N": "0.9975 0.9952 0.1871; 0.1642 0.2406 0.1825; 0.0018 0.1663 0.4349; 0.1710 0.4236 0.4483; 0.0019 0.0011 0.6844; 0.1573 0.2547 0.6849; 0.0033 0.1659 0.9374; 0.1590 0.4211 0.9436; 0.9819 0.5020 0.1760; 0.1735 0.7414 0.1828; 0.0050 0.6664 0.4370; 0.1560 0.8990 0.4322; 0.9990 0.5018 0.6893; 0.1544 0.7509 0.6675; 0.0167 0.6556 0.9430; 0.1547 0.8948 0.9383; 0.3343 0.9942 0.1970; 0.5022 0.2541 0.1809; 0.3329 0.1791 0.4284; 0.4898 0.4276 0.4373; 0.3315 0.9863 0.6987; 0.5098 0.2488 0.6757; 0.3442 0.1835 0.9502; 0.4984 0.4145 0.9576; 0.3401 0.5126 0.1915; 0.5019 0.7378 0.1980; 0.3219 0.6636 0.4305; 0.5108 0.9106 0.4329; 0.3250 0.5006 0.6703; 0.5141 0.7503 0.6766; 0.3245 0.6665 0.9521; 0.5036 0.9020 0.9301; 0.6680 0.0031 0.1961; 0.8332 0.2621 0.1887; 0.6675 0.1727 0.4334; 0.8374 0.4185 0.4231; 0.6686 0.0031 0.6858; 0.8358 0.2512 0.6867; 0.6596 0.1898 0.9376; 0.8448 0.4227 0.9405; 0.6750 0.5036 0.1975; 0.8216 0.7460 0.2029; 0.6678 0.6632 0.4278; 0.8339 0.9178 0.4406; 0.6814 0.5048 0.6796; 0.8357 0.7509 0.6879; 0.6565 0.6549 0.9331; 0.8412 0.9236 0.9270"}}, "run_times": ["one phase's search with PET-MAD, and its r²SCAN+rVV10 relaxations in our DFT code, 2 runs (96 atoms): 197 to 294 s each on 4 vCPUs (AMD EPYC).", "one phase's r²SCAN+rVV10 relaxations in our DFT code as a clamped film, with starts and steps from PET-MAD (96 atoms): 134 s on 8 vCPUs (AMD EPYC).", "r²SCAN+rVV10 relaxations and responses to fields and strains, for 1 phase, in our DFT code (96 atoms): 1,102 s on 16 vCPUs (Intel Xeon).", "the phases relaxed again in r²SCAN, in our DFT code, with steps from PET-MAD (96 atoms): 59 s on 8 vCPUs (AMD EPYC).", "r²SCAN relaxations and responses to fields and strains, for 1 phase, in our DFT code (96 atoms): 758 s on 16 vCPUs (Intel Xeon).", "the phases relaxed again in PBEsol, in our DFT code, with steps from PET-MAD (96 atoms): 41 s on 8 vCPUs (AMD EPYC).", "PBEsol relaxations and responses to fields and strains, for 1 phase, in our DFT code (96 atoms): 338 s on 16 vCPUs (AMD EPYC).", "the phases relaxed again in LDA, in our DFT code, with steps from PET-MAD (96 atoms): 64 s on 8 vCPUs (Intel Xeon).", "LDA relaxations and responses to fields and strains, for 1 phase, in our DFT code (96 atoms): 345 s on 16 vCPUs (AMD EPYC).", "HSE06 single points in our DFT code, with a search for lower electronic states (96 atoms): 11 s on one H100."]}